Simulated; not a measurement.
{"formula": "MgMnIr4Ga2", "space_group": "P4/mmm", "property": "altermagnetism and spin splitting", "method": {"name": "r²SCAN", "program": "dft", "known_error": "Its classing of a given order agreed with a second analysis for all 137 antiferromagnets in our tests, so it is as sure as the calculated order and structure."}, "notes": ["In the calculated order, spins are opposed in half of the Mn–Mn pairs at 4.28 Å and in all at 6.06 Å. The real crystal's pattern can be another.", "The values leave out spin–orbit coupling.", "The remaining notes are on the crystal's structure and ground state.", "r²SCAN can give a metal moments that are too large, or that the real one lacks, and can choose the wrong order."], "values": {"is_altermagnet": false, "largest_spin_moment_within_a_sphere_μB": 3.63}, "structure": {"cell": {"a": 4.285, "c": 6.06}, "sites": [["Mg", "1a", 0, 0, 0], ["Mn", "1d", 0.5, 0.5, 0.5], ["Ir", "4i", 0, 0.5, 0.255], ["Ga", "1b", 0, 0, 0.5], ["Ga", "1c", 0.5, 0.5, 0]], "relaxed_in": "r²SCAN", "starting_structure": "a calculated one from the Open Quantum Materials Database"}, "ground_state": {"method": "r²SCAN", "program": "dft", "energy_above_hull_meV_per_atom": 0, "magnetic_order": "antiferromagnetic"}, "notes_on_the_results": {"notes": ["It isn't an altermagnet, since a translation takes one spin's atoms to the other's, which makes the two spins' bands the same at every k-point. None of the orders that were searched is one."]}}